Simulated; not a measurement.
{"material": "amorphous Hf₆₄Si₂₀Zr₁₆ oxynitride with 12% N", "nominal_atomic_percent": {"Hf": 22.17, "N": 7.84, "O": 57.52, "Si": 6.93, "Zr": 5.54}, "how_its_cells_were_made": "The learned potential PET-MAD-S 1.6 cooled 6 melts of about 102 atoms (starting temperature 4300 to 4500 K) at 94 to 99 K/ps, with its pressure corrected to DFT's, to 45% of their starting temperature, and then to 300 K in a few ps. VASP, in r²SCAN+rVV10 without spin, then relaxed each glass's atoms and volume at 0 K. Springs kept the hot anions from pairing. So fast a quench leaves more disorder than a real glass has, and the composition may really crystallise or unmix.", "cell": "Number 3 of 6. One cell's values scatter about the glass's.", "atoms_in_the_cell": {"Hf": 22, "N": 8, "O": 58, "Si": 7, "Zr": 6}, "structure": {"method": "A learned potential's quench, last relaxed in r²SCAN+rVV10 by our DFT code.", "cubic_cell_side_angstrom": 10.848, "positions_angstrom": {"Hf": [[2.74, 0.63, 5.25], [1.88, 10.31, 2.18], [6.88, 7.94, 4.56], [10.63, 6.11, 10.35], [0.53, 2.56, 10.01], [3.21, 7.54, 4.01], [0.17, 1.96, 2.91], [5.56, 4.59, 4.66], [8.88, 4.5, 8.25], [9.19, 3.85, 4.97], [10.68, 9.96, 9.53], [6.22, 2.5, 7.05], [7.87, 7.61, 8.51], [3.94, 2.09, 2.64], [6.06, 3.05, 10.16], [7.7, 10.36, 7.04], [5.03, 7.47, 7.06], [2.78, 4.75, 0.58], [0.06, 9.37, 4.76], [8.45, 0.49, 4.11], [9.96, 8.93, 1.51], [2.34, 4.24, 4.7]], "N": [[6.21, 6.49, 8.41], [6.88, 8.61, 6.65], [7.39, 3.2, 8.5], [5.02, 8.45, 3.71], [5.59, 10.44, 1.52], [10.33, 10.6, 3.12], [0.11, 1.07, 8.7], [1.99, 1.32, 3.32]], "O": [[6.8, 8.51, 10.01], [4.05, 8.3, 10.54], [1.67, 6.08, 3.74], [0.3, 7.65, 6.08], [7.43, 3.47, 0.69], [4.76, 2.66, 8.54], [3.92, 5.56, 4.18], [7.38, 6.4, 3.29], [4.7, 2.25, 0.72], [7.34, 3.84, 5.59], [0.8, 9.88, 0.59], [1.16, 8.93, 8.52], [0.7, 4.92, 1.06], [9.36, 6.43, 1.45], [2.89, 3.73, 2.22], [6.1, 0.41, 7.89], [7.92, 8.5, 1.75], [7.94, 1.6, 2.57], [0.46, 3.83, 3.79], [2.11, 9.5, 4.16], [1.08, 10.65, 6.04], [2.2, 3.67, 9.69], [0.03, 7.94, 3.02], [9.46, 10.56, 5.87], [8.87, 9.58, 8.48], [4.42, 9.15, 7.91], [3.96, 2.95, 4.53], [3.57, 6.4, 8.38], [9.89, 5.73, 4.74], [6.08, 3.42, 3.0], [3.26, 0.47, 1.23], [10.09, 3.99, 9.75], [7.35, 1.18, 5.78], [4.48, 0.34, 3.87], [1.81, 6.8, 10.77], [10.14, 8.09, 10.48], [8.86, 6.35, 6.98], [3.14, 7.59, 6.0], [4.64, 4.68, 10.19], [3.86, 6.3, 1.25], [4.07, 0.19, 9.69], [6.72, 6.28, 0.75], [0.33, 1.93, 0.97], [5.94, 6.44, 5.48], [1.65, 2.29, 5.9], [8.8, 3.95, 2.94], [9.96, 3.47, 6.83], [9.01, 8.17, 4.92], [4.99, 4.11, 6.56], [3.78, 0.64, 6.94], [0.46, 6.07, 8.49], [2.31, 4.82, 6.59], [9.16, 10.46, 0.3], [6.96, 10.02, 3.87], [6.34, 0.95, 10.41], [9.82, 1.97, 4.68], [8.73, 6.08, 9.52], [2.67, 8.42, 2.02]], "Si": [[7.78, 6.83, 1.78], [7.53, 3.16, 2.25], [3.01, 7.6, 0.67], [5.41, 10.02, 3.16], [4.53, 10.73, 8.16], [4.72, 0.57, 0.32], [9.71, 6.97, 5.77]], "Zr": [[1.78, 7.28, 7.66], [3.6, 4.32, 8.11], [10.83, 5.72, 2.83], [7.23, 10.1, 0.25], [0.0, 1.45, 6.66], [5.36, 6.76, 10.24]]}}, "density": {"method": "The volume that VASP's r²SCAN+rVV10 gave after the learned potential's quench.", "known_error": "It was 4% from the measured density (root mean square) in 45 oxide glasses and dense films.", "g_per_cm3": 7.43}, "thermal_conductivity": {"method": "Calculated by the harmonic theory of Allen and Feldman, in r²SCAN+rVV10 without spin, by our plane-wave PAW DFT code. That relaxed the cell's atoms again at its volume, to 0.003 eV/Å, and found its force constants by perturbation theory, at 500 eV and Γ. They were interpolated to 4×4×4 wavevectors, with the long-ranged forces of the Born charges. A mode's diffusivity sums its couplings to the others by the heat flux, and we gave that sum's delta function a Gaussian's standard deviation of 1.2 meV, which is four spacings of the lower half of the modes. The modes have Bose–Einstein statistics, and the structure is frozen at every temperature. Anharmonicity, the long free paths of sound waves, any electrons' heat and a film's interfaces are left out.", "known_error": "It usually reads low, and it failed its check on films. For about 55 bulk oxide glasses at room temperature, it gave a median 0.8 of the measured value, and 0.65 to 1.1 for eight in ten. About a quarter of those were measured as diffusivities, which we multiplied by our own heat capacities. For 19 oxide and nitride films the median was 0.8 too, but that range was 0.5 to 1.6, and it predicted the changes between one laboratory's films no better than assuming none. In–Zn and In–Ga–Zn oxides read 0.45 to 0.75, and no oxide of Hf or Zr could be checked. Other temperatures are nearly unchecked, and the cold values can be much lower still, as Si₃N₄'s was at 100 K.", "at_300_k_w_per_m_k": 0.73, "along_x_y_and_z_at_300_k_w_per_m_k": [0.717, 0.707, 0.767], "by_temperature_w_per_m_k": {"100 K": 0.374, "150 K": 0.504, "200 K": 0.603, "250 K": 0.676, "300 K": 0.73, "400 K": 0.8, "500 K": 0.841, "600 K": 0.866}}, "dielectric_response": {"method": "Perturbation theory in r²SCAN+rVV10 by our DFT code, on a shifted 2×2×2 mesh, with the ions' part from the harmonic modes at Γ. One soft mode can dominate that part in a cell.", "known_error": "These weren't themselves checked against measurements. In 356 oxide cells both constants were a median 2% above those of a method in VASP, whose static constant erred by about 25% against measured oxides. That one was 1.6 to 1.8 times too high for five of nine films with much La or Zr, and only 0.4 to 0.6 of the four highest measured constants, those of Nb₂O₅, SrTa₂O₆, LaLuO₃ and a bismuth borate.", "electronic_dielectric_constant": 4.29, "static_dielectric_constant": 17.3, "mean_born_charges_e": {"Hf": 4.83, "N": -2.94, "O": -2.38, "Si": 3.63, "Zr": 5.0}}, "run_times": ["r²SCAN+rVV10 relaxation, perturbation theory with a field and Allen–Feldman sums in our DFT code (101 atoms): 763 s on 16 vCPUs (AMD EPYC)."]}